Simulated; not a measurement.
{"formula": "PtPS4", "space_group": "P-1", "property": "electric field gradients and quadrupole couplings", "method": {"name": "r²SCAN+rVV10", "program": "dft", "known_error": "In our tests on 74 crystals, 83 quadrupole couplings of various elements lay typically 10% from the measured ones, and within 25% four times in five, though small ones can be far off."}, "notes": ["The gradients are for atoms at rest. Vzz is the tensor's principal value of largest size. A coupling is the size of eQVzz/h, for the isotope's tabulated quadrupole moment Q (Stone, IAEA, INDC(NDS)-0833, 2021). A site's number counts its element's sites in the structure's order.", "Spin–orbit coupling is left out, which can move the gradients at and beside Pt. In our tests it moved some heavy elements' by next to nothing, and Bi's in Bi₂Se₃ by over half."], "caution": "Some of these results are doubtful; see the notes after them.", "structure": {"cell": {"a": 5.959, "b": 6.411, "c": 7.67, "alpha": 85.45, "beta": 95.14, "gamma": 82.87}, "sites": [["Pt", "1a", 0, 0, 0], ["Pt", "1h", 0.5, 0.5, 0.5], ["P", "2i", 0.324, 0.787, 0.7727], ["S", "2i", 0.1061, 0.064, 0.7223], ["S", "2i", 0.1904, 0.5434, 0.6551], ["S", "2i", 0.3268, 0.755, 1.0397], ["S", "2i", 0.378, 0.2335, 0.339]], "relaxed_in": "r²SCAN+rVV10", "starting_structure": "a calculated one from the Alexandria database"}, "values": {"sites": {"Pt1": {"Vzz_1e21_V_per_m2": null}, "Pt2": {"Vzz_1e21_V_per_m2": null}, "P": {"Vzz_1e21_V_per_m2": -1.74, "asymmetry": 0.24}, "S1": {"Vzz_1e21_V_per_m2": 11.9, "asymmetry": 0.59, "Vzz_axis": "at 17° to its shortest bond (to P)", "isotope": "33S", "quadrupole_coupling_size_MHz": 20.0, "highest_NQR_line_MHz": 10.6}, "S2": {"Vzz_1e21_V_per_m2": 11.5, "asymmetry": 0.22, "Vzz_axis": "at 15° to its shortest bond (to P)", "isotope": "33S", "quadrupole_coupling_size_MHz": 19.2, "highest_NQR_line_MHz": 9.69}, "S3": {"Vzz_1e21_V_per_m2": 13.1, "asymmetry": 0.82, "Vzz_axis": "at 19° to its shortest bond (to P)", "isotope": "33S", "quadrupole_coupling_size_MHz": 21.9, "highest_NQR_line_MHz": 12.1}, "S4": {"Vzz_1e21_V_per_m2": 13.9, "asymmetry": 0.79, "Vzz_axis": "at 19° to its shortest bond (to P)", "isotope": "33S", "quadrupole_coupling_size_MHz": 23.4, "highest_NQR_line_MHz": 12.8}}}, "ground_state": {"method": "r²SCAN+rVV10", "program": "dft", "energy_above_hull_meV_per_atom": 126, "magnetic_order": "none"}, "notes_on_the_results": {"notes": ["In 10²¹ V/m², Vzz comes out as −15.2 (asymmetry 0.91) at Pt1 and −18.5 (asymmetry 0.72) at Pt2. That isn't given as a value, since it's what is left of large parts that cancel, on which our codes have disagreed.", "By Löwdin's projections, S1's p orbital along the axis of Vzz holds 1.21 electrons, and the two across it 1.58 each on average; S3's p orbital along the axis of Vzz holds 1.20 electrons, and the two across it 1.61 each on average; S4's p orbital along the axis of Vzz holds 1.19 electrons, and the two across it 1.62 each on average. These counts move charge from anions to cations, so they compare only between sites with like neighbours, and to about 0.03 electron. In our tests such counts followed large changes of a gradient, but not always those of about 10%.", "At P, a coarser mesh of k-points may change the gradient by up to a quarter, or by 0.04 × 10²¹ V/m² where it is small.", "Where the asymmetry is near 1, Vzz's sign and axis say little.", "The remaining notes are on the crystal's structure and ground state.", "The crystal's relaxation moved far from the starting structure."]}, "run_times": {"this_property": ["r²SCAN+rVV10 single point with electric field gradients, 2 runs (12 atoms): 21 s (336 k-points) and 33 s (660 k-points) on 16 vCPUs (AMD EPYC).", "r²SCAN+rVV10 single point (12 atoms, 336 k-points): 28 s on 16 vCPUs (AMD EPYC).", "Together these used 22 vCPU-minutes."]}}